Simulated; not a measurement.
{"formula": "Ba3Fe2PtO9", "space_group": "P6_3mc", "property": "piezoelectric response", "method": {"name": "PBEsol+U (U = 3.5 eV on Fe), from the Berry phases and stresses of strained cells, the Born charges and the vibrations at Γ, at 0 K, in its magnetic order", "program": "dft", "known_error": "In our tests of r²SCAN on three crystals like wurtzite, d₃₃ was 2 to 20% from the measured one, and a soft crystal's coefficients, or those whose electrons' and atoms' parts largely cancel, can be much further off; none of those tests was on a magnet or was in PBEsol+U."}, "notes": ["The coefficients are the independent ones of one domain, in Voigt's notation, with x along a and y in the plane of a and b. e is for a held strain, and d for a free crystal. Both change sign in the inverted crystal.", "The remaining notes are on the crystal's structure and ground state.", "The ground state's band edges weren't searched for again with spin–orbit coupling, so its gap with that may be too wide. The ground state's two gaps alone don't show whether spin–orbit coupling has inverted the bands.", "In our tests on oxides, the gap in r²SCAN with a U missed measured ones by 0.5 eV on average, and was about as often too wide as too narrow.", "r²SCAN+U can choose the wrong magnetic order, or give one to a crystal that really has none."], "caution": "Some of these results are doubtful; see the notes after them.", "values": {"largest_longitudinal_e_C_per_m2": 0.69, "largest_longitudinal_d_pC_per_N": 5.1, "largest_shear_d_pC_per_N": 11.3, "size_of_hydrostatic_d_pC_per_N": 3.7, "largest_longitudinal_g_mV_m_per_N": 18.4, "largest_thickness_coupling_k2_percent": 0.8, "largest_shear_thickness_coupling_k2_percent": 2.1, "largest_clamped_film_e31f_C_per_m2": 0.48, "largest_harvesting_figure_GPa": 0.86, "e_C_per_m2": {"e15": 0.47, "e31": 0.41, "e33": 0.59}, "d_pC_per_N": {"d15": 11.3, "d31": 0.9, "d33": 2.0}, "elastic_constants_GPa": {"C11": 219, "C12": 84.2, "C13": 74.1, "C33": 234, "C44": 41.1}}, "structure": {"cell": {"a": 5.699, "c": 14.095}, "sites": [["Ba", "2a", 0, 0, 0], ["Ba", "2b", "1/3", "2/3", 0.1617], ["Ba", "2b", "1/3", "2/3", 0.8377], ["Fe", "2a", 0, 0, 0.2518], ["Fe", "2b", "1/3", "2/3", 0.5978], ["Pt", "2b", "1/3", "2/3", 0.4081], ["O", "6c", 0.1655, 0.8345, 0.3262], ["O", "6c", 0.1719, 0.8281, 0.6647], ["O", "6c", 0.483, 0.517, 0.5021]], "relaxed_in": "r²SCAN+U (U = 2.5 eV on Fe)", "starting_structure": "a guess, made by putting other elements into another crystal's structure, and relaxing or resizing it with learned potentials"}, "ground_state": {"method": "r²SCAN+U", "program": "dft", "energy_above_hull_meV_per_atom": 0, "magnetic_order": "antiferromagnetic"}, "notes_on_the_results": {"notes": ["For one entry of the Born tensor of the site Pt, PBEsol+U, on its own structure, gives 1.96 e and HSE06 gives 4.04 e. So large a difference is rare in our runs, and either calculation's Born charges may be far off, as may any figure that rests on them.", "In r²SCAN+U the gap is under 0.3 eV, so the crystal was relaxed again in PBEsol+U, with a U of 3.5 eV on Fe. These results are for that crystal, and the structure that is given is the one from which it began. The new cell is 2.2% smaller, and its gap on the k-mesh is 0.37 eV. Part of any difference from a crystal whose values are in another functional is then the functional's.", "The longitudinal e is largest in size along any direction 40° from c, at +0.69 C/m². Of that, −0.39 comes from the electrons with the atoms held, and +1.08 from the atoms' shifts.", "A plate's most nearly longitudinal thickness vibration has a coupling k² of up to 0.8%, with the plate's normal along any direction 44° from c. Along it, the static permittivity with the cell held is 32.1, and the stiffness against stretching is 192 GPa. A shear thickness vibration's k² is up to 2.1%, with the normal along any direction normal to c. Its motion is along (x, y, z) = (0.00, 0.00, 1.00) if the normal lies along x, with an e of 0.47 C/m² in size and a stiffness at zero field of 41.1 GPa. The static permittivity along that normal is 28.2.", "In a film that its substrate holds in the plane, the transverse coefficient e₃₁,f, which is the charge on its faces for a stretch in the plane, is up to 0.48 C/m² in size, with the film's normal along any direction 63° from c. With that normal, e₃₁,f is −0.48 C/m² for a stretch along (x, y, z) = (−0.45, 0.00, 0.89) if the normal lies between x and z, against −0.05 for one across that. Of the −0.48, +0.42 comes from the electrons with the atoms held, and −0.90 from the atoms' shifts, to which the vibration at 223 cm⁻¹ (82% Fe, by kinetic energy) gives −0.67. The harvesting figure e₃₁,f²/ε is up to 0.86 GPa, with the normal along any direction 64° from c, where the film's relative permittivity is 30.0.", "In size, the largest longitudinal d is 5.1 pC/N, along any direction 51° from c. The largest voltage coefficient g of a plate with electrodes on its faces, which is d over the free crystal's permittivity, both along its normal, is 18.4 mV m/N, along any direction 54° from c. The largest shear coefficient of any cut is 11.3 pC/N in size, with the field along any direction normal to c, and the shear in a plane that contains the field. The hydrostatic coefficient, which is the polarisation that an equal pressure on all sides gives, is 3.7 pC/N in size. For a field along the polar axis, in whichever sense gives the larger result, the least of the three principal strain coefficients is 0.9 pC/N, so the crystal swells in every direction.", "Spin–orbit coupling may invert the bands, and these values, which leave it out, could then be far off."]}, "run_times": {"this_property": ["PBEsol+U single point, 6 runs (30 atoms, 32 k-points, spin-polarised): 30 s to 2.2 min each on 4 vCPUs (Intel Xeon), summing to 10 min.", "PBEsol+U single point, 2 runs (30 atoms, spin-polarised): 46 s (147 k-points) and 58 s (192 k-points) on 16 vCPUs (Intel Xeon).", "PBEsol+U search for the lowest filling of the orbitals (30 atoms, 9 k-points, spin-polarised, light settings): 49 s on 4 vCPUs (Intel Xeon).", "PBEsol+U relaxation (30 atoms, 50 k-points, spin-polarised, 8 steps): 40 s on 16 vCPUs (Intel Xeon).", "PBEsol+U single point with band energies, 2 runs (30 atoms, 147 k-points, spin-polarised): 51 s (bands at 7 k-points) and 57 s (bands at 59 k-points) on 16 vCPUs (Intel Xeon).", "PBEsol+U DFPT Γ-point phonons, permittivity and Born charges with their ground state (30 atoms, 147 k-points, further k-points of its own for the field's response, spin-polarised): 23 min on 16 vCPUs (Intel Xeon).", "PBEsol+U single point with Berry-phase polarisation, 5 runs (30 atoms, 256 k-points, spin-polarised): 42 s to 2.6 min each on 16 vCPUs (Intel Xeon), summing to 6.5 min.", "Together these used 9.6 vCPU-hours."]}}